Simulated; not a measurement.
{"formula": "MgFe3Rh4", "space_group": "R-3m", "property": "optical response and colour of a metal", "method": {"name": "r²SCAN", "program": "dft", "known_error": "In our tests on 21 metals, its reflectance near 633 nm missed the measured one by 4 percentage points in the median, but by 19 to 28 in copper, TiN and AuAl₂, and in an earlier test by 38 in VN."}, "notes": ["The spectrum is that of independent particles, without local fields or spin–orbit coupling. The free electrons' damping isn't calculated, but taken as 0.1 eV. The transitions between bands are smeared by 0.1 eV, and their lifetimes, which would smooth peaks and dips, are left out.", "A reflectance is a flat surface's at normal incidence, and the colour is that of its mirror reflection in daylight. They and ε are means over polarisations. The film is free-standing and has that mean ε, and the sunlight is AM1.5G. The sphere is far smaller than the wavelength, and a value for a range is a mean over photon energy.", "These are the figures of the magnetic order that is given, and can change much with that order. The plasma energy and colour can be far off if the moments are false.", "The lowest plasmon is taken as the first energy at which ε₁ rises through zero with an ε₂ under 2, or under 5 if that zero is sharp.", "The remaining notes are on the crystal's structure and ground state.", "r²SCAN can give a metal moments that are too large, or that the real one lacks, and can choose the wrong order."], "caution": "The crystal's structure or ground state is in some doubt; see the notes after the results.", "values": {"unscreened_plasma_energy_of_free_electrons_eV": 4.34, "polarisation_of_plasmon_and_onset": "none, as they are those of the mean ε", "lowest_plasmon_eV": null, "interband_onset_eV": null, "reflectance_percent": {"450 nm": 62, "550 nm": 60, "633 nm": 59, "650 nm": 60}, "permittivity_at_633_nm": {"ε1": 3.3, "ε2": 31}, "interband_ε2": {"0.5 eV": 13, "0.75 eV": 12, "1 eV": 21, "1.25 eV": 31, "1.5 eV": 37, "2 eV": 30, "3 eV": 20, "5 eV": 5.9}, "colour_CIELAB": {"L*": 82, "a*": -1, "b*": -2, "C*": 2}, "sunlight_absorbed_by_an_opaque_piece_percent": 41, "daylight_through_a_10_nm_film_percent": 13, "width_of_hyperbolic_range_eV": 0.0, "absorption_of_a_small_sphere_in_water_um2_per_um3": {"400 to 700 nm": 9.8, "700 to 1350 nm": 3.0}, "mean_interband_ε2_from_800_to_2500_nm": 23}, "structure": {"cell": {"a": 4.26, "c": 20.897}, "sites": [["Mg", "3a", 0, 0, 0], ["Fe", "3b", 0, 0, 0.5], ["Fe", "6c", 0, 0, 0.2513], ["Rh", "6c", 0, 0, 0.1281], ["Rh", "6c", 0, 0, 0.3781]], "relaxed_in": "r²SCAN", "starting_structure": "a guess, made by putting other elements into another crystal's structure, and relaxing or resizing it with learned potentials"}, "ground_state": {"method": "r²SCAN", "program": "dft", "energy_above_hull_meV_per_atom": 0, "magnetic_order": "ferromagnetic"}, "notes_on_the_results": {"notes": ["The free electrons' plasma energy is 4.34 eV (4.4 across c and 4.3 along c). The mean ε₁ first rises through zero at 0.71 eV, but with an ε₂ of 16 that is too damped to count as a plasmon. The mean ε has no plasmon up to 24 eV.", "Up to 8 eV, the mean ε₂ of the transitions between bands has a local peak of 39 at 1.6 eV. It is already over 1 at 0.3 eV, the lowest energy that is looked at, so no onset is given.", "At 633 nm, depending on the polarisation, it reflects 60% across c and 57% along c, a contrast of 3 points.", "The absorption of a small sphere of it in water has no strong, clear peak between 0.5 and 5 eV, but rises to 87 μm² per μm³ by 5 eV. The sphere's plasmon needs ε₁ near −3.5 and a small ε₂.", "From 2.27 eV to 2.34 eV, ε₁ is negative for one polarisation and positive for another. But to count as hyperbolic it has to be larger in size than ε₂ in both, and no such range is 0.05 eV wide. Within that stretch it comes nearest at 2.32 eV, where ε is −0.89 + 30i across c and 0.78 + 32i along c.", "The remaining notes are on the crystal's structure and ground state.", "The ground state leaves out spin–orbit coupling, which is strong on Rh, and can change or remove the moments, and with them the order and any gap."]}, "run_times": {"this_property": ["r²SCAN single point with independent-particle optics (8 atoms, 864 k-points, 141 bands, k·p interpolation between the k-points, spin-polarised): 4.9 min on 4 vCPUs (AMD EPYC)."]}}